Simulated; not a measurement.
{"formula": "Cr4Se3S3", "space_group": "R3", "property": "refractive index and optical absorption", "method": {"name": "r²SCAN by independent particles, moved to HSE06's gap, without excitons, local fields, phonons or spin–orbit coupling", "program": "dft", "known_error": "We have no test on magnets, and in our tests on 54 other crystals with direct gaps over 1.2 eV, it missed the refractive index measured below the gap by 3% on average."}, "notes": ["In a magnet one shift for all transitions is crude, and those within an ion's own shell, which colour many such crystals, are missing.", "HSE06 can open a false gap in a magnetic chalcogenide, pnictide or intermetallic compound of V, Cr, Fe, Co or Ni that is really a metal, or make a real gap far too wide: in one of our tests three times the measured one.", "The onsets share the error of HSE06's gap. In our tests on 44 magnetic insulators of 3d metals, HSE06 missed the measured gap, mostly an edge of absorption, by 0.7 eV on average, and was usually too wide.", "The remaining notes are on the crystal's structure and ground state.", "r²SCAN can choose the wrong magnetic order, or give one to a crystal that really has none."], "caution": "Some of these results are doubtful; see the notes after them.", "structure": {"cell": {"a": 6.117, "c": 17.286}, "sites": [["Cr", "3a", 0, 0, -0.0104], ["Cr", "3a", 0, 0, 0.1542], ["Cr", "3a", 0, 0, 0.3385], ["Cr", "3a", 0, 0, 0.6667], ["Se", "9b", 0.0042, 0.6576, 0.9127], ["S", "9b", 0.0166, 0.345, 0.7394]], "relaxed_in": "r²SCAN", "starting_structure": "a calculated one from the Materials Project"}, "values": {"refractive_index_at_long_wavelengths": 3.48, "electronic_permittivity": 12.1, "refractive_index_at_589_nm": 3.61, "refractive_index_at_589_nm_by_polarisation": {"across c": 3.71, "along c": 3.39}, "birefringence_at_long_wavelengths": 0.043, "birefringence_at_589_nm": 0.319, "abbe_number": null, "onset_of_direct_absorption_at_1_per_μm_eV": 1.25, "onset_above_band_gap_eV": 0.0, "onset_of_direct_absorption_at_10_per_μm_eV": 1.47, "direct_absorption_at_589_nm_per_μm": 22, "efficiency_of_an_ideal_solar_cell_0.5_μm_thick_by_direct_absorption_percent": 32.7}, "ground_state": {"method": "r²SCAN", "program": "dft", "energy_above_hull_meV_per_atom": 11, "magnetic_order": "antiferromagnetic"}, "notes_on_the_results": {"notes": ["Every transition is moved up by 0.49 eV, which makes the least direct gap 1.25 eV, as in HSE06. That is also its band gap.", "The transition across r²SCAN's least direct gap is weak: its Kane energy 2|p|²/m is 0.63 eV, as a mean over polarisations (0.08 across c and 1.7 along c). Several states lie at each end, and the Kane energy is summed over those at one end. The first transition at that point whose mean Kane energy is 1 eV or more lies 0.08 eV higher.", "The polarisations' onsets lie close together: their spread, from where one reaches 1 per μm to where all do, is 0.04 eV.", "Up to 8 eV, the mean ε₂, smoothed, has a peak of 12 at 2.9 eV.", "Light of 589 nm lies above the direct gap, so the index there is the real part of a complex one, which we haven't tested and which can change fast with the wavelength. The mean index rises by 0.1180 from 656 to 486 nm, for an Abbe number of 22.0, which doesn't count, since the crystal absorbs at or near those wavelengths.", "Sunlight (AM1.5G) offers 37.8 mA/cm² above the band gap of 1.25 eV, of which a film 500 nm thick on a mirror, with no reflection at its front, absorbs 37.4. With only the radiative loss of a perfect absorber with that gap, a film's efficiency would be 32.7%.", "The remaining notes are on the crystal's structure and ground state.", "Against the structure on which the magnetic orders were first compared, the lowest one's relaxation shifts atoms by up to 0.06 Å.", "Without a U, the gap in r²SCAN of a compound with moments on an open d shell can be several times too narrow."]}, "run_times": {"this_property": ["HSE06 single point with band energies (20 atoms, 25 k-points, bands at 4 k-points, spin-polarised): 2.5 min on 16 vCPUs (AMD EPYC).", "PBEsol+U single point, 6 runs (20 atoms, 16 k-points, spin-polarised): 10 to 28 s each on 4 vCPUs (AMD EPYC), summing to 2.1 min.", "PBEsol+U search for the lowest filling of the orbitals (20 atoms, 16 k-points, spin-polarised, light settings): 47 s on 4 vCPUs (AMD EPYC).", "HSE06 single point with band energies (20 atoms, 25 k-points, bands at 4 k-points, spin-polarised): 7.5 min on 16 vCPUs (AMD EPYC).", "r²SCAN single point with independent-particle optics, 2 runs (20 atoms, 108 k-points, spin-polarised): 70 s (1 k-point for the optics, 68 empty bands) and 37 min (114 empty bands) on 16 vCPUs (AMD EPYC).", "Together these used 13 vCPU-hours."]}}